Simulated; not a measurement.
{"formula": "Hf2Al3C4", "space_group": "P6_3/mmc", "property": "optical response and colour of a metal", "method": {"name": "r²SCAN", "program": "dft", "known_error": "In our tests on 21 metals, its reflectance near 633 nm missed the measured one by 4 percentage points in the median, but by 19 to 28 in copper, TiN and AuAl₂, and in an earlier test by 38 in VN."}, "notes": ["The spectrum is that of independent particles, without local fields or spin–orbit coupling. The free electrons' damping isn't calculated, but taken as 0.1 eV. The transitions between bands are smeared by 0.1 eV, and their lifetimes, which would smooth peaks and dips, are left out.", "A reflectance is a flat surface's at normal incidence, and the colour is that of its mirror reflection in daylight. They and ε are means over polarisations. The film is free-standing and has that mean ε, and the sunlight is AM1.5G. The sphere is far smaller than the wavelength, and a value for a range is a mean over photon energy. The dip is the lowest clear local minimum from 390 to 750 nm, and its place is only rough.", "The lowest plasmon is taken as the first energy at which ε₁ rises through zero with an ε₂ under 2, or under 5 if that zero is sharp. The strongest peak of energy loss can lie far higher."], "values": {"unscreened_plasma_energy_of_free_electrons_eV": 3.98, "least_unscreened_plasma_energy_over_polarisations_eV": 0.73, "polarisation_of_plasmon_and_onset": "across c", "lowest_plasmon_eV": 1.44, "interband_onset_eV": 1.66, "width_of_clear_window_above_plasmon_eV": 0.22, "reflectance_percent": {"450 nm": 37, "550 nm": 34, "633 nm": 32, "650 nm": 31}, "permittivity_at_633_nm": {"ε1": 12, "ε2": 5.0}, "dip_in_reflectance": {"wavelength_nm": 520, "reflectance_percent": 32}, "interband_ε2": {"0.5 eV": 0.0, "0.75 eV": 0.0, "1 eV": 0.01, "1.25 eV": 0.08, "1.5 eV": 0.58, "2 eV": 5.6, "3 eV": 6.0, "5 eV": 9.2}, "colour_CIELAB": {"L*": 65, "a*": 1, "b*": -2, "C*": 2}, "sunlight_absorbed_by_an_opaque_piece_percent": 58, "daylight_through_a_10_nm_film_percent": 45, "width_of_hyperbolic_range_eV": 1.08, "absorption_of_a_small_sphere_in_water_um2_per_um3": {"400 to 700 nm": 12, "700 to 1350 nm": 13}, "mean_interband_ε2_from_800_to_2500_nm": 0.1}, "structure": {"cell": {"a": 3.324, "c": 22.055}, "sites": [["Hf", "4f", "1/3", "2/3", 0.5578], ["Al", "2c", "1/3", "2/3", 0.25], ["Al", "4e", 0, 0, 0.1588], ["C", "2a", 0, 0, 0], ["C", "2b", 0, 0, 0.25], ["C", "4f", "1/3", "2/3", 0.1273]], "relaxed_in": "r²SCAN", "starting_structure": "a calculated one from the Materials Project"}, "ground_state": {"method": "r²SCAN", "program": "dft", "energy_above_hull_meV_per_atom": 0, "magnetic_order": "none"}, "notes_on_the_results": {"notes": ["The free electrons' plasma energy is 3.98 eV (4.9 across c and 0.7 along c). The plasmon is given for light polarised across c, where the crystal conducts best. With the transitions between bands, the lowest plasmon lies at 1.44 eV, where that polarisation's ε₁ rises through zero and ε₂, with the free electrons' part, is 1.0. By axis, the lowest plasmons are: 1.44 eV across c and none under 8 eV (a zero at 0.17 eV is too damped) along c.", "Up to 8 eV, the mean ε₂ of the transitions between bands has local peaks of 15 at 2.6 eV, 12 at 5.4 eV and 11 at 6.8 eV. For light polarised across c, the ε₂ of the transitions between bands first reaches 1 at 1.66 eV. It stays under 1 from the plasmon up to 1.66 eV, which is a clear window of 0.22 eV.", "At 633 nm, by axis, ε is 8.5 + 5.3i across c and 19 + 4.2i along c. Depending on the polarisation, it reflects 29% across c and 40% along c, a contrast of 11 points.", "Between 0.5 and 5 eV, a small sphere of it in water absorbs with its most prominent peak at 1.28 eV, where its cross-section for each volume is 74 μm² per μm³ and ε is −3.5 + 1.2i for the polarisation that absorbs most. The sphere's plasmon needs ε₁ near −3.5 and a small ε₂.", "From 0.3 eV, the lowest energy that is looked at, to 1.38 eV the crystal is hyperbolic: ε₁ is negative for one polarisation and positive for another, and in both larger in size than ε₂. The loss matters least at 0.87 eV, where ε is −21 + 3.5i across c and 14 + 0.08i along c. Its upper end is set by the negative ε₁, and just beyond it ε is −0.97 + 1.0i across c."]}, "run_times": {"this_property": ["r²SCAN single point with independent-particle optics (18 atoms, 338 k-points, 89 empty bands): 26 min on 4 vCPUs (AMD EPYC)."]}}